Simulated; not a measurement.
{"formula": "BaRh2Ge4S6", "space_group": "Pbca", "property": "band gap under pressure", "method": {"name": "r²SCAN, from cells of slightly less and more volume with the shape and atoms relaxed, at 0 K", "program": "dft", "known_error": "In our tests of r²SCAN on nine mostly stiff crystals without moments, the gap's dE/d ln V was on average 1.0 eV from the measured one and its dE/dP 7 meV per GPa, though a soft crystal's error per GPa can be many times that."}, "notes": ["The remaining notes are on the crystal's structure and ground state.", "The gap in r²SCAN is typically 20 to 30% too narrow, by our tests."], "structure": {"cell": {"a": 5.93, "b": 29.333, "c": 5.989}, "sites": [["Ba", "4a", 0, 0, 0], ["Rh", "8c", 0.0126, 0.2005, 0.4953], ["Ge", "8c", 0.0815, 0.6234, 0.9187], ["Ge", "8c", 0.1101, 0.6841, 0.3799], ["S", "8c", 0.0041, 0.5516, 0.0044], ["S", "8c", 0.0119, 0.1135, 0.9625], ["S", "8c", 0.1258, 0.2233, 0.8813]], "relaxed_in": "r²SCAN", "starting_structure": "a measured one from the Crystallography Open Database"}, "values": {"gap_slope_with_pressure_meV_per_GPa": 27.2, "gap_slope_with_log_volume_eV": -2.16, "least_direct_gap_slope_with_log_volume_eV": -2.16, "hydrostatic_bulk_modulus_GPa": 79.6}, "ground_state": {"method": "r²SCAN", "program": "dft", "energy_above_hull_meV_per_atom": 13, "band_gap_eV": 1.59, "magnetic_order": "none"}, "notes_on_the_results": {"notes": ["With 2% less and more volume (steps of 0.02 in ln V), and the shape and atoms relaxed, the pressure changes by +1.67 and −1.51 GPa, which is a bulk modulus of 79.6 GPa. Each 1% of volume changes a by 0.32%, b by 0.32% and c by 0.36%.", "The r²SCAN gap changes by +42 meV when squeezed and by −44 meV when stretched, so dE/d ln V is −2.16 eV and dE/dP is 27.2 meV per GPa.", "The gap stays direct, so the least direct gap has nearly the same slope."]}, "run_times": {"this_property": ["r²SCAN relaxation in a fixed cell, 6 runs (52 atoms, 40 k-points): from 35 s (1 step) to 79 s (5 steps) on 16 vCPUs (AMD EPYC), summing to 6.0 min.", "r²SCAN single point with band energies, 3 runs (52 atoms, 18 k-points): from 42 s (bands at 38 k-points) to 48 s (bands at 39 k-points) on 16 vCPUs (AMD EPYC), summing to 2.2 min.", "Together these used 2.2 vCPU-hours."]}}